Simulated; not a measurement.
{"formula": "Fr2MnFe(CN)6", "space_group": "Fm-3m", "property": "relaxed structure and formation energy", "method": {"name": "r²SCAN", "program": "dft", "known_error": "On compounds other than oxides and halides in our tests, it missed measured formation enthalpies by 0.06 eV per atom and volumes by 1.6% on average."}, "notes": ["DFT took every step of the relaxation. No distortion of lower symmetry was looked for, except any that an order of spins or orbitals brings, so the crystal may be unstable against one.", "The values with spin–orbit coupling rest on a further run, with no atom moved and the spins started along c. All the others leave it out.", "The hull is built from a list of measured and predicted phases of these elements, in the same method. Most of those were relaxed by a learned potential and then loosely by DFT, which in a few left the potential's cell as it was.", "Our list of phases has no other structure of this formula, so none was compared.", "Nearly all the compounds of Fr from which the hull is built are copies of like elements' compounds, so a missing competing phase is likelier than usual.", "Francium has no stable isotope, so this crystal is radioactive.", "r²SCAN can choose the wrong magnetic order, or give one to a crystal that really has none."], "caution": "Some of these results are doubtful; see the notes after them.", "structure": {"cell": {"a": 10.509}, "sites": [["Fr", "8c", 0.25, 0.25, 0.25], ["Mn", "4a", 0, 0, 0], ["Fe", "4b", 0.5, 0.5, 0.5], ["C", "24e", 0.3212, 0, 0], ["N", "24e", 0.2099, 0, 0]], "relaxed_in": "r²SCAN", "before_relaxation": {"source": "a guess, made by putting other elements into another crystal's structure, with its cell estimated from like compounds, by learned potentials and a fit to DFT's volumes", "space_group": "Fm-3m", "cell": {"a": 10.16}, "sites": [["Fr", "8c", 0.25, 0.25, 0.25], ["Mn", "4a", 0, 0, 0], ["Fe", "4b", 0.5, 0.5, 0.5], ["C", "24e", 0.3118, 0, 0], ["N", "24e", 0.1951, 0, 0]]}}, "values": {"formation_energy_eV_per_atom": -0.265, "energy_above_hull_meV_per_atom": 0, "band_gap_eV": 2.99, "gap_is_direct": false, "least_direct_gap_eV": 3.81, "density_g_per_cm3": 4.08, "volume_Å3_per_atom": 18.14, "magnetic_order": "ferromagnetic", "kind_of_order_is_decided_in_this_method": true, "net_moment_μB_per_formula_unit": 5.0, "formation_energy_with_spin_orbit_eV_per_atom": -0.264, "band_gap_with_spin_orbit_eV": 2.97, "dimensions_of_bonding": 3, "is_polar": false, "nearest_neighbours_Å": {"C–N": 1.17, "Fe–C": 1.88, "Mn–N": 2.21, "Fr–N": 3.74}, "neighbours": {"Fr": "12 N at 3.74 Å and 12 C at 3.79 Å", "Mn": "6 N at 2.21 Å [MnN₆ octahedron]", "Fe": "6 C at 1.88 Å [FeC₆ octahedron]", "C": "1 N at 1.17 Å, 1 Fe at 1.88 Å (N–C–Fe 180°) and 4 Fr at 3.79 Å", "N": "1 C at 1.17 Å, 1 Mn at 2.21 Å (C–N–Mn 180°) and 4 Fr at 3.74 Å"}, "lowest_mixture_of_other_formulas": [{"formula": "Fr2CN2", "space_group": "Immm", "share_of_atoms": 0.312, "formation_energy_eV_per_atom": -0.492, "structure_is_by_analogy": true}, {"formula": "MnCN2", "space_group": "P6_3/mmc", "share_of_atoms": 0.25, "formation_energy_eV_per_atom": -0.31, "structure_is_from": "our own calculations"}, {"formula": "C", "share_of_atoms": 0.25}, {"formula": "FeN", "space_group": "F-43m", "share_of_atoms": 0.125, "formation_energy_eV_per_atom": -0.15, "structure_is_from": "the Materials Project"}, {"formula": "N2", "space_group": "Pa-3", "share_of_atoms": 0.062, "formation_energy_eV_per_atom": -0.016, "structure_is_from": "the Materials Project"}], "energy_above_that_mixture_meV_per_atom": -14}, "notes_on_the_results": {"notes": ["The formation energy is relative to bcc Fr (a calculated form, as the solid has never been made), antiferromagnetic δ-Mn (lower in r²SCAN than its usual form), ferromagnetic bcc Fe, graphite and N₂ molecules.", "The MnCN₂ in the mixture lies 6 meV per atom below a measured form, which is in space group R-3m (COD 1100721).", "The relaxed crystal is itself among the listed phases, one built by analogy with a form of Cs₂MnFeC₆N₆.", "The spins lie 7.4 Å or more apart and hardly couple, so they would be paramagnetic at all but the lowest temperatures.", "The band gap runs from the top of the valence bands at L in the majority spin to the bottom of the conduction bands at Γ in the other. The least direct gap within one spin lies at X.", "Without a U, the gap in r²SCAN of a compound with moments on an open d shell can be several times too narrow."]}, "run_times": {"relaxation_and_ground_state": ["r²SCAN single point, 7 runs (spin-polarised): from 16 s (16 atoms, 3×3×3 k-mesh, light settings) to 39 s (16 atoms, 128 k-points) on 4 vCPUs (Intel Xeon), summing to 3.4 min.", "r²SCAN single point (32 atoms, 64 k-points, spin-polarised): 12 s on 16 vCPUs (AMD EPYC).", "r²SCAN relaxation (16 atoms, 4×4×4 k-mesh, spin-polarised, 8 steps): 95 s on 16 vCPUs (Intel Xeon).", "r²SCAN single point with band energies (16 atoms, 128 k-points, bands at 21 k-points, spin-polarised): 10 s on 16 vCPUs (Intel Xeon).", "r²SCAN single point with band energies, 2 runs (16 atoms, spin-polarised): 28 s (3×3×3 k-mesh, bands at 14 k-points) and 49 s (128 k-points, bands at 8 k-points) on 4 vCPUs (Intel Xeon).", "r²SCAN+SOC single point with band energies (16 atoms, 3×3×3 k-mesh, bands at 14 k-points): 58 s on 16 vCPUs (Intel Xeon).", "Together these used 66 vCPU-minutes."]}}